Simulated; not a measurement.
{"formula": "CrRh6Al", "space_group": "P4/mmm", "property": "magnetic ordering temperature, exchange couplings and magnons", "method": {"name": "r²SCAN linear response, with a classical Monte Carlo", "program": "The DFT code and UppASD 6.0.2"}, "notes": ["The spins are turned slightly, with all the electrons free to relax, and the energy is mapped on E = −Σ J e·e over pairs of unit vectors, so a positive J favours parallel spins.", "The model leaves out anisotropy, which can hold a collinear order against a small gain.", "The Curie–Weiss temperature is much rougher than an ordering temperature, and can have the wrong sign where couplings compete.", "A coupling's neighbours are the number of such pairs that an atom of its first site has, on average.", "The remaining notes are on the crystal's structure and ground state.", "r²SCAN puts the magnetic metals Cr, Fe and Co too low in energy beside many of their compounds, so one that has been made can seem unstable, most of all where that element is among its competing phases.", "r²SCAN can give a metal moments that are too large, or that the real one lacks, and can choose the wrong order."], "caution": "Some of these results are doubtful; see the notes after them.", "structure": {"cell": {"a": 5.351, "c": 3.789}, "sites": [["Cr", "1a", 0, 0, 0], ["Rh", "2f", 0, 0.5, 0], ["Rh", "4k", 0.2472, 0.2472, 0.5], ["Al", "1c", 0.5, 0.5, 0]], "relaxed_in": "r²SCAN", "starting_structure": "a calculated one from the Alexandria database"}, "values": {"neel_temperature_K": null, "mean_field_temperature_K": null, "curie_weiss_temperature_K": -127, "model_keeps_the_order": false, "magnon_bandwidth_meV": null, "mean_spins_by_hirshfeld_partitioning_μB": {"Cr": 2.42}, "chief_couplings": [{"pair": "Cr–Cr", "distance_Å": 3.79, "neighbours": 2, "spins": "opposed", "J_meV": -3.3}, {"pair": "Cr–Cr", "distance_Å": 5.35, "neighbours": 4, "spins": "parallel", "J_meV": 15.3}, {"pair": "Cr–Cr", "distance_Å": 6.56, "neighbours": 8, "spins": "opposed", "J_meV": -8.0}, {"pair": "Cr–Cr", "distance_Å": 7.57, "neighbours": 2, "spins": "parallel", "J_meV": -8.7}, {"pair": "Cr–Cr", "distance_Å": 7.57, "neighbours": 4, "spins": "parallel", "J_meV": -2.2}, {"pair": "Cr–Cr", "distance_Å": 9.28, "neighbours": 8, "spins": "parallel", "J_meV": -0.44}, {"pair": "Cr–Cr", "distance_Å": 11.36, "neighbours": 10, "spins": "opposed", "J_meV": 0.7}, {"pair": "Cr–Cr", "distance_Å": 16.05, "neighbours": 4, "spins": "parallel", "J_meV": -1.0}]}, "ground_state": {"method": "r²SCAN", "program": "dft", "energy_above_hull_meV_per_atom": 44, "magnetic_order": "antiferromagnetic"}, "notes_on_the_results": {"notes": ["In this calculation it is a metal. The spins of Cr are given the atoms' own moments, by Hirshfeld's partitioning, since the DFT code's figure for the moment that turns with each is much smaller, or of the other sign. The magnons depend on that choice, and are rough.", "All of one atom's couplings add up to: Cr +85.8 meV. In such a sum each counts as positive where it favours this order. The model fades them out between 12 and 24 Å, and each sum is of the faded ones, though the chief couplings are given whole. In the model, parallel spins lie 59 meV per spin above this order, with the structure held.", "Cooled in UppASD, the model ends in a spiral or canted state, 1.5 meV per spin below this order. That gain is 3.4% of the cooled state's energy. In that state the Cr–Cr pairs at 6.56 Å that are opposed in this order have a mean cosine of −0.75, and the Cr–Cr pairs at 7.57 Å that are parallel in this order have a mean cosine of +0.71.", "In a classical Monte Carlo (UppASD) the cooled state orders at 195 K, against 343 K in mean field. Since that state isn't the collinear order that was calculated, neither of its temperatures is given as a value. Couplings from small turns may not hold so far from the calculated order, so they suggest only that turning some spins would lower it.", "The response is on a k-mesh of 567 points, with a smearing of 0.1 eV.", "A metal's distant couplings converge slowly. In our test on 142 metals of up to 16 atoms, by the force theorem, a k-mesh 1.5 times as fine, with the couplings faded out by 36 Å, changed the mean-field temperature by a median 1%. It changed those stiffnesses and magnon speeds that we would give as values by a median 3%, and one in ten by over 14%, and it reversed the order's stability against small turns in 9 of the metals."]}, "run_times": {"this_property": ["r²SCAN single point (16 atoms, 64 k-points, spin-polarised, light settings): 10 s on 4 vCPUs (Intel Xeon).", "r²SCAN single point with exchange couplings (16 atoms, 567 k-points, spin-polarised): 5.6 min on 16 vCPUs (Intel Xeon).", "UppASD, classical Heisenberg Monte Carlo temperature scan with the model's ground state (2 spins and 536 couplings per cell, supercells of some thousands of spins): 6.0 min on 2 vCPUs (AMD EPYC).", "Together these used 1.7 vCPU-hours."]}}